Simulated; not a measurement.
{"formula": "HfRhGe2", "space_group": "Pbam", "property": "electric field gradients and quadrupole couplings", "method": {"name": "r²SCAN", "program": "dft", "known_error": "In our tests on 74 crystals, 83 quadrupole couplings of various elements lay typically 10% from the measured ones, and within 25% four times in five, though small ones can be far off."}, "notes": ["The gradients are for atoms at rest. Vzz is the tensor's principal value of largest size. A coupling is the size of eQVzz/h, for the isotope's tabulated quadrupole moment Q (Stone, IAEA, INDC(NDS)-0833, 2021). A site's number counts its element's sites in the structure's order.", "Spin–orbit coupling is left out, which can move the gradients at and beside Hf. In our tests it moved some heavy elements' by next to nothing, and Bi's in Bi₂Se₃ by over half."], "caution": "Some of these results are doubtful; see the notes after them.", "structure": {"cell": {"a": 9.283, "b": 10.486, "c": 7.987}, "sites": [["Hf", "4g", 0.1631, 0.1819, 0], ["Hf", "8i", 0.1693, 0.4528, 0.2447], ["Rh", "4e", 0, 0, 0.2474], ["Rh", "8i", 0.0997, 0.7459, 0.2518], ["Ge", "4g", 0.0406, 0.6146, 0], ["Ge", "4g", 0.1338, 0.8997, 0], ["Ge", "4h", 0.044, 0.6122, 0.5], ["Ge", "4h", 0.1381, 0.9062, 0.5], ["Ge", "8i", 0.1548, 0.1831, 0.3483]], "relaxed_in": "r²SCAN", "starting_structure": "a measured one from the Crystallography Open Database"}, "values": {"sites": {"Hf1": {"Vzz_1e21_V_per_m2": 2.03, "asymmetry": 0.26, "isotope": "177Hf", "quadrupole_coupling_size_MHz": 165, "highest_NQR_line_MHz": 35.2}, "Hf2": {"Vzz_1e21_V_per_m2": -11.8, "asymmetry": 0.1, "isotope": "177Hf", "quadrupole_coupling_size_MHz": 961, "highest_NQR_line_MHz": 206}, "Rh1": {"Vzz_1e21_V_per_m2": -2.31, "asymmetry": 0.92}, "Rh2": {"Vzz_1e21_V_per_m2": -1.56, "asymmetry": 0.54}, "Ge1": {"Vzz_1e21_V_per_m2": 9.63, "asymmetry": 0.04, "Vzz_axis": "towards a neighbouring Ge", "isotope": "73Ge", "quadrupole_coupling_size_MHz": 45.6, "highest_NQR_line_MHz": 7.6}, "Ge2": {"Vzz_1e21_V_per_m2": 6.83, "asymmetry": 0.26, "Vzz_axis": "at 60° to its shortest bond (to Rh)", "isotope": "73Ge", "quadrupole_coupling_size_MHz": 32.4, "highest_NQR_line_MHz": 5.37}, "Ge3": {"Vzz_1e21_V_per_m2": -9.96, "asymmetry": 0.12, "Vzz_axis": "along c", "isotope": "73Ge", "quadrupole_coupling_size_MHz": 47.2, "highest_NQR_line_MHz": 7.86}, "Ge4": {"Vzz_1e21_V_per_m2": 11.3, "asymmetry": 0.8, "Vzz_axis": "at 62° to its shortest bond (to Rh)", "isotope": "73Ge", "quadrupole_coupling_size_MHz": 53.7, "highest_NQR_line_MHz": 8.48}, "Ge5": {"Vzz_1e21_V_per_m2": 7.49, "asymmetry": 0.89, "Vzz_axis": "at 89° to its shortest bond (to Ge)", "isotope": "73Ge", "quadrupole_coupling_size_MHz": 35.5, "highest_NQR_line_MHz": 5.52}}}, "ground_state": {"method": "r²SCAN", "program": "dft", "energy_above_hull_meV_per_atom": 48, "magnetic_order": "none"}, "notes_on_the_results": {"notes": ["By Löwdin's projections, Ge1's p orbital along the axis of Vzz holds 0.86 electrons, and the two across it 1.09 each on average; Ge3's p orbital along the axis of Vzz holds 1.07 electrons, and the two across it 0.86 each on average; Ge4's p orbital along the axis of Vzz holds 0.77 electrons, and the two across it 0.97 each on average. These counts move charge from anions to cations, so they compare only between sites with like neighbours, and to about 0.03 electron. In our tests such counts followed large changes of a gradient, but not always those of about 10%.", "At Hf1, Hf2, Rh1 and Rh2, a coarser mesh of k-points may change the gradient by up to a quarter, or by 0.04 × 10²¹ V/m² where it is small.", "Where the asymmetry is near 1, Vzz's sign and axis say little."]}, "run_times": {"this_property": ["r²SCAN single point with electric field gradients, 2 runs (48 atoms): 2.4 min (72 k-points) and 4.8 min (144 k-points) on 16 vCPUs (Intel Xeon).", "r²SCAN single point (48 atoms, 120 k-points): 5.8 min on 16 vCPUs (Intel Xeon).", "Together these used 3.5 vCPU-hours."]}}